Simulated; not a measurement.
{"formula": "Ba2ZrTiN4", "space_group": "P4mm", "property": "Pockels effect", "method": {"name": "r²SCAN perturbation theory for χ⁽²⁾, the Raman tensors, the Born charges and the vibrations at Γ, in a clamped cell at 0 K and at low optical frequency", "program": "The DFT code, with our own scripts for combining those by Veithen, Gonze and Ghosez's formula", "known_error": "In our tests on three crystals whose gaps in r²SCAN are under 1.5 eV, CdSe's r was 0.9 times the measured one, GaAs's 1.4 times, and CuCl's had the wrong sign."}, "notes": ["r is in Voigt's notation, with x, y and z along a, b and c. Symmetry gives the entries that aren't listed, and all change sign in the inverted crystal.", "Each largest value is over all polarisations of the light and directions of the field. The field's sense, which isn't given, is the one that makes r positive, and its parts' signs follow that.", "A field E changes the refractive index n by −n³rE/2.", "The remaining notes are on the crystal's structure and ground state.", "The gap in r²SCAN is typically 20 to 30% too narrow, by our tests."], "values": {"largest_r_pm_per_V": 3.35, "largest_n3r_pm_per_V": 63.1, "largest_n3r_over_the_permittivity_along_the_field_pm_per_V": 2.42, "of_the_largest_r": {"light_polarised": "at θ = 47° from z, at any φ", "field": "at θ = 52° from z and at the light's φ", "electrons_part_pm_per_V": 2.17, "ions_part_pm_per_V": 1.17, "clamped_permittivity_along_the_field": 29.4, "vibrations_that_give_most": [{"frequency_cm-1": 357, "part_pm_per_V": 1.3, "kinetic_energy": "79% on N and 18% on Zr"}, {"frequency_cm-1": 114, "part_pm_per_V": 0.8, "kinetic_energy": "78% on Ba"}, {"frequency_cm-1": 327, "part_pm_per_V": 0.79, "kinetic_energy": "52% on N and 43% on Ti"}]}, "of_the_largest_n3r_over_the_permittivity": {"light_polarised": "at θ = 55° from z, at any φ", "field": "at θ = 26° from z and at the light's φ", "refractive_index": 2.674, "r_pm_per_V": 3.0, "electrons_part_pm_per_V": 2.01, "ions_part_pm_per_V": 0.99, "clamped_permittivity_along_the_field": 23.7, "vibrations_that_give_most": [{"frequency_cm-1": 114, "part_pm_per_V": 1.06, "kinetic_energy": "78% on Ba"}, {"frequency_cm-1": 120, "part_pm_per_V": -0.72, "kinetic_energy": "63% on Ba, 15% on N and 15% on Zr"}]}, "r_pm_per_V": {"r51": 2.65, "r13": 2.27, "r33": 1.8}, "electrons_parts_pm_per_V": {"r51": 1.52, "r13": 1.4, "r33": 1.82}, "ions_parts_pm_per_V": {"r51": 1.13, "r13": 0.88, "r33": -0.02}, "refractive_indices_for_light_polarised": {"across c": 2.714, "along c": 2.599}}, "structure": {"cell": {"a": 4.066, "c": 8.283}, "sites": [["Ba", "1a", 0, 0, 0], ["Ba", "1b", 0.5, 0.5, 0.3191], ["Zr", "1a", 0, 0, 0.5948], ["Ti", "1b", 0.5, 0.5, 0.7635], ["N", "1a", 0, 0, 0.3531], ["N", "1b", 0.5, 0.5, 0.9816], ["N", "2c", 0.5, 0, 0.6924]], "relaxed_in": "r²SCAN", "starting_structure": "a calculated one from the Open Quantum Materials Database"}, "ground_state": {"method": "r²SCAN", "program": "dft", "energy_above_hull_meV_per_atom": 8, "magnetic_order": "none"}, "notes_on_the_results": {"notes": ["The electrons' response keeps r²SCAN's own gap, which is about 1.2 eV on its k-mesh, though a mesh can miss the band edges. The cell is clamped, as above its acoustic resonances, so the part that a piezoelectric strain adds is left out.", "The product n³r is largest for about the same light and field as r."]}, "run_times": {"this_property": ["r²SCAN DFPT Raman tensors and χ⁽²⁾ with their ground state (8 atoms, 108 k-points, 500-point k-mesh for the density and further k-points of its own for the field's response): 48 s on 16 vCPUs (AMD EPYC).", "r²SCAN DFPT Γ-point phonons, permittivity and Born charges with their ground state (8 atoms, 192 k-points, further k-points of its own for the field's response): 37 s on 16 vCPUs (Intel Xeon).", "Together these used 23 vCPU-minutes."]}}